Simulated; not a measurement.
{"material": "MgIn on AlGaN₂(000-1)", "family": "contacts to nitride semiconductors", "design": {"semiconductor": "AlGaN2", "face": "(000-1)", "contact": "MgIn"}, "name": "MgIn on AlGaN₂(000-1)", "semiconductor": "AlGaN2", "semiconductor_face": "(000-1)", "contact": "MgIn", "contact_structure": "relaxed from COD 1538230", "contact_space_group": "P4/mmm", "spin": "none, so any magnetic order is left out", "terminating_element": null, "segregated_element": null, "method": "Periodic cells of alternating semiconductor and contact, each with two interfaces and its own orientation of the contact, which takes the strain. The learned potential PET-MAD chose each cell's endings and arrangement. Our DFT code then relaxed all but the semiconductor's middle in r²SCAN (PAW, 480 eV). A barrier joins r²SCAN's Fermi level to the bulk's HSE06 band edges through the electrostatic potential in that middle, with spin–orbit coupling in the valence edge. It is the named face's, and the interface energy is the mean of that face's and the opposite one's. The interface energy is against the bulk semiconductor and the strained contact, whose strain energy is the learned potential's, at the chemical potentials given, which are in the middle of any range that is left free, and against the pure element for any added atoms. That with no reservoir has each cell at the potentials that favour it least, of those that the two crystals allow with the difference between the two mixed elements held as given. A relaxation has settled once its forces are under 0.12 eV/Å and the next step promises under 0.03 eV, or once they are under 0.35 eV/Å and two steps have gained under 0.03 eV.", "check_against_measurements": {"summary": "This method failed its comparison with measurements on such contacts. Against published electron barriers of 13 contacts on GaN and AlN, it was 1.16 eV off (root mean square), though studies of n-type and p-type layers differ by more than that among themselves. Within one study, the difference between two contacts was 1.00 eV off, which is worse than the 0.42 eV of predicting none. AlGaN₂, BN, most compounds and interface energies are unchecked. That comparison came before the search was made to favour stoichiometric faces, and a rerun of most of its cases was still worse than predicting none. The calculated gaps of GaN and AlN are 3.15 and 5.61 eV, against a measured 3.43 (Liu et al., MRS Proceedings) and 6.02 (Physical Review B 82, 075208, 2010). So these values are this method's, and aren't known to be a real contact's.", "properties": {}}, "notes": ["across this face the ordered alloy is a stack of pure planes, and each face is tried with only three of its four endings, so which parent compound's layer the contact meets, and a surplus of up to a plane, needn't be a preference", "on this polar face the barrier is rough, as the potential's slope in the semiconductor's middle is followed in a straight line to the face", "every interface is clean and at 0 K; the search lets the outer 3 to 4 Å of each crystal mix, which for a reactive metal can take up most or all of the contact, as that may be only 11 Å thick", "the search is short and can miss the lowest arrangement, and the barriers have no image lowering or band bending", "the k-mesh is shifted to leave out the zone's centre, so states at a band's very edge aren't sampled; a negative barrier means that the Fermi level lies in the band, and its size is rough", "VASP supplied the band edges' small steps from the k-mesh to the true extrema, and the spin–orbit shift", "the two mixed elements' chemical potentials differ as the energies of formation of AlN and GaN do, or as nearly as the contact allows", "in choosing the cells, any more or less N than a stoichiometric face has was priced at whichever end of the semiconductor's range of chemical potentials favours it least", "AlGaN₂ is an ordered crystal, which stands for the alloy with equal parts", "the search could add or remove outer atoms, so the element that meets the contact needn't be the one that usually ends this face"], "electron_barrier_eV": 1.42, "hole_barrier_eV": 2.76, "hse06_band_gap_eV": 4.18, "interface_energy_J_per_m2": 0.95, "interface_energy_with_no_reservoir_J_per_m2": 1.08, "values_are": "means over the cells", "cells_without_a_result": 0, "barrier_standard_error_eV": 1.06, "barrier_standard_error_is": "from these cells' scatter", "chemical_potentials_against_the_elements_eV": {"Al": -2.6, "Ga": -0.65, "N": -0.65, "Mg": -0.14, "In": -0.14}, "cells": [{"contact_face": "(101)", "contact_strains_percent": [0.1, -2.1], "area_angstrom2": 34.3, "formula": "Al16Ga16In10Mg13N33", "electron_barrier_eV": 0.36, "hole_barrier_eV": 3.82, "interface_energy_J_per_m2": 0.87, "rough_electron_barrier_at_the_opposite_face_eV": 1.87, "k_mesh": [6, 6, 1], "largest_force_eV_per_angstrom": 0.098, "relaxation_settled": true, "thickest_mixed_layer_angstrom": 0.0, "contact_atoms": 23, "contact_atoms_over_3.6_angstrom_from_the_semiconductors": 16, "structure_from_the_learned_potential": {"lattice_angstrom": [[6.291, 0.0, 0.0], [3.145, 5.448, 0.0], [1.615, -0.716, 35.606]], "species": ["In", "Mg", "Mg", "In", "In", "In", "Mg", "Mg", "N", "Ga", "N", "N", "N", "N", "Ga", "Ga", "Ga", "Al", "Al", "Al", "Al", "N", "N", "N", "N", "Ga", "Ga", "Ga", "Ga", "N", "N", "N", "N", "Al", "Al", "Al", "Al", "N", "N", "N", "N", "Ga", "Ga", "Ga", "Ga", "N", "N", "N", "N", "Al", "Al", "Al", "Al", "N", "N", "N", "N", "Ga", "Ga", "Ga", "Ga", "N", "N", "N", "N", "Al", "Al", "Al", "Al", "N", "N", "N", "N", "Mg", "Mg", "Mg", "In", "In", "Mg", "Mg", "In", "In", "Mg", "Mg", "In", "In", "Mg", "Mg"], "cartesian_positions_angstrom": [[4.65, 0.381, -13.409], [6.207, 3.182, -13.2], [3.095, 3.184, -13.198], [1.51, 0.489, -13.275], [1.517, 2.62, -10.434], [4.663, 2.936, -10.584], [6.25, 5.414, -10.619], [3.111, 5.404, -10.644], [4.693, 0.915, -9.892], [4.716, 0.903, -7.993], [6.298, 0.004, -7.312], [7.87, 2.729, -7.253], [3.136, -0.001, -7.31], [4.723, 2.705, -7.266], [1.572, 0.924, -7.979], [3.161, 3.627, -7.913], [6.288, 3.622, -7.915], [0.004, 0.002, -5.386], [7.867, 2.723, -5.352], [6.29, 5.449, -5.386], [4.721, 2.716, -5.364], [4.719, 0.9, -4.824], [6.291, 3.633, -4.821], [1.574, 0.905, -4.822], [3.15, 3.634, -4.821], [4.718, 0.908, -2.846], [6.291, 3.632, -2.846], [1.573, 0.908, -2.846], [3.145, 3.632, -2.846], [0.0, 0.0, -2.178], [7.864, 2.724, -2.178], [6.291, 5.448, -2.178], [4.718, 2.724, -2.178], [0.0, 0.0, -0.286], [7.864, 2.724, -0.286], [6.291, 5.448, -0.286], [4.718, 2.724, -0.286], [4.718, 0.908, 0.286], [6.291, 3.632, 0.286], [1.573, 0.908, 0.286], [3.145, 3.632, 0.286], [4.718, 0.908, 2.252], [6.291, 3.632, 2.252], [1.573, 0.908, 2.252], [3.145, 3.632, 2.252], [0.0, 0.0, 2.919], [7.864, 2.724, 2.919], [6.291, 5.448, 2.919], [4.718, 2.724, 2.919], [0.001, 0.0, 4.802], [7.863, 2.725, 4.798], [6.292, 5.447, 4.798], [4.721, 2.725, 4.798], [4.714, 0.91, 5.392], [6.291, 3.632, 5.415], [1.577, 0.91, 5.392], [3.146, 3.627, 5.393], [4.709, 0.915, 7.326], [1.581, 0.914, 7.326], [3.145, 3.623, 7.327], [6.29, 3.633, 7.363], [-0.001, 0.002, 7.966], [4.713, 2.723, 8.062], [3.145, 0.007, 8.062], [1.576, 2.723, 8.061], [0.001, 0.001, 9.797], [3.147, 0.06, 9.926], [1.626, 2.7, 9.926], [4.669, 2.7, 9.926], [3.146, 3.699, 10.576], [1.516, 0.878, 10.582], [4.775, 0.878, 10.583], [6.29, 3.636, 10.673], [6.291, 1.786, 12.018], [4.7, 4.564, 12.04], [7.882, 4.563, 12.04], [3.141, 5.468, 14.499], [3.142, 0.059, 14.503], [1.569, 2.719, 14.619], [4.709, 2.722, 14.619], [6.279, 3.581, 17.104], [3.134, 3.532, 17.15], [4.713, 0.816, 17.146], [1.55, 0.816, 17.145], [6.271, 1.587, 19.755], [3.127, 1.595, 19.796], [7.829, 4.296, 19.698], [4.712, 4.298, 19.7]]}, "structure_relaxed_in_r2scan": {"lattice_angstrom": [[6.291, 0.0, 0.0], [3.145, 5.448, 0.0], [1.634, -0.602, 35.611]], "species": ["In", "Mg", "Mg", "In", "In", "In", "Mg", "Mg", "N", "Ga", "N", "N", "N", "N", "Ga", "Ga", "Ga", "Al", "Al", "Al", "Al", "N", "N", "N", "N", "Ga", "Ga", "Ga", "Ga", "N", "N", "N", "N", "Al", "Al", "Al", "Al", "N", "N", "N", "N", "Ga", "Ga", "Ga", "Ga", "N", "N", "N", "N", "Al", "Al", "Al", "Al", "N", "N", "N", "N", "Ga", "Ga", "Ga", "Ga", "N", "N", "N", "N", "Al", "Al", "Al", "Al", "N", "N", "N", "N", "Mg", "Mg", "Mg", "In", "In", "Mg", "Mg", "In", "In", "Mg", "Mg", "In", "In", "Mg", "Mg"], "cartesian_positions_angstrom": [[4.658, 0.298, -13.436], [6.228, 3.064, -13.22], [3.096, 3.063, -13.208], [1.513, 0.337, -13.329], [1.55, 2.715, -10.462], [4.687, 2.984, -10.536], [6.253, 5.488, -10.658], [3.138, 5.476, -10.647], [4.699, 0.941, -9.878], [4.713, 0.912, -7.982], [6.299, 0.013, -7.294], [7.866, 2.739, -7.248], [3.129, 0.008, -7.296], [4.717, 2.719, -7.259], [1.569, 0.938, -8.015], [3.153, 3.642, -7.96], [6.284, 3.635, -7.954], [0.004, 0.004, -5.394], [7.864, 2.728, -5.365], [6.284, 5.451, -5.394], [4.717, 2.723, -5.376], [4.716, 0.904, -4.807], [6.288, 3.636, -4.801], [1.572, 0.91, -4.801], [3.148, 3.638, -4.801], [4.718, 0.908, -2.846], [6.291, 3.632, -2.846], [1.573, 0.908, -2.846], [3.145, 3.632, -2.846], [0.0, 0.0, -2.178], [7.864, 2.724, -2.178], [6.291, 5.448, -2.178], [4.718, 2.724, -2.178], [0.0, 0.0, -0.286], [7.864, 2.724, -0.286], [6.291, 5.448, -0.286], [4.718, 2.724, -0.286], [4.718, 0.908, 0.286], [6.291, 3.632, 0.286], [1.573, 0.908, 0.286], [3.145, 3.632, 0.286], [4.718, 0.908, 2.252], [6.291, 3.632, 2.252], [1.573, 0.908, 2.252], [3.145, 3.632, 2.252], [0.0, 0.0, 2.919], [7.864, 2.724, 2.919], [6.291, 5.448, 2.919], [4.718, 2.724, 2.919], [-0.002, 0.001, 4.809], [7.86, 2.726, 4.804], [6.289, 5.448, 4.804], [4.718, 2.726, 4.804], [4.712, 0.911, 5.387], [6.289, 3.633, 5.407], [1.575, 0.911, 5.387], [3.143, 3.628, 5.388], [4.706, 0.914, 7.336], [1.577, 0.915, 7.337], [3.141, 3.623, 7.338], [6.287, 3.634, 7.372], [-0.004, 0.002, 7.949], [4.71, 2.722, 8.041], [3.141, 0.008, 8.041], [1.572, 2.723, 8.041], [-0.005, -0.001, 9.804], [3.14, 0.054, 9.932], [1.614, 2.7, 9.933], [4.667, 2.699, 9.932], [3.14, 3.694, 10.534], [1.513, 0.877, 10.54], [4.767, 0.877, 10.54], [6.285, 3.638, 10.618], [6.284, 1.776, 12.053], [4.678, 4.547, 12.072], [7.889, 4.551, 12.076], [3.143, 5.439, 14.489], [3.13, 0.027, 14.53], [1.564, 2.699, 14.599], [4.702, 2.696, 14.592], [6.273, 3.594, 17.068], [3.136, 3.565, 17.098], [4.712, 0.836, 17.135], [1.55, 0.839, 17.135], [6.268, 1.585, 19.732], [3.136, 1.613, 19.811], [7.831, 4.288, 19.663], [4.721, 4.294, 19.668]]}}, {"contact_face": "(101)", "contact_strains_percent": [0.1, -2.1], "area_angstrom2": 34.3, "formula": "Al16Ga16In12Mg12N32", "electron_barrier_eV": 2.48, "hole_barrier_eV": 1.7, "interface_energy_J_per_m2": 1.03, "rough_electron_barrier_at_the_opposite_face_eV": 1.48, "k_mesh": [6, 6, 1], "largest_force_eV_per_angstrom": 0.064, "relaxation_settled": true, "thickest_mixed_layer_angstrom": 0.0, "contact_atoms": 24, "contact_atoms_over_3.6_angstrom_from_the_semiconductors": 16, "structure_from_the_learned_potential": {"lattice_angstrom": [[6.291, 0.0, 0.0], [3.145, 5.448, 0.0], [1.367, 2.611, 36.14]], "species": ["In", "In", "Mg", "Mg", "In", "In", "Mg", "Mg", "Ga", "N", "N", "Ga", "Ga", "Ga", "N", "N", "Al", "Al", "Al", "Al", "N", "N", "N", "N", "Ga", "Ga", "Ga", "Ga", "N", "N", "N", "N", "Al", "Al", "Al", "Al", "N", "N", "N", "N", "Ga", "Ga", "Ga", "Ga", "N", "N", "N", "N", "Al", "Al", "Al", "Al", "N", "N", "N", "N", "Ga", "Ga", "Ga", "Ga", "N", "N", "N", "N", "Al", "Al", "Al", "Al", "N", "N", "N", "N", "Mg", "Mg", "In", "In", "In", "In", "Mg", "Mg", "In", "In", "Mg", "Mg", "In", "In", "Mg", "Mg"], "cartesian_positions_angstrom": [[2.99, -0.088, -13.168], [1.417, 2.636, -13.168], [-0.11, -0.073, -13.18], [4.608, 2.652, -13.18], [7.95, 4.521, -10.513], [3.232, 1.797, -10.513], [6.328, 1.797, -10.55], [4.755, 4.521, -10.55], [3.141, 3.63, -7.937], [7.862, 2.718, -7.285], [6.289, 5.442, -7.286], [4.715, 0.906, -7.937], [6.3, 3.63, -7.989], [1.582, 0.906, -7.989], [3.15, 5.452, -7.283], [4.722, 2.728, -7.283], [0.004, 0.002, -5.372], [7.863, 2.722, -5.377], [6.29, 5.445, -5.376], [4.722, 2.726, -5.372], [4.718, 0.907, -4.824], [6.293, 3.631, -4.819], [1.574, 0.907, -4.819], [3.145, 3.631, -4.824], [4.718, 0.908, -2.846], [6.291, 3.632, -2.846], [1.573, 0.908, -2.846], [3.145, 3.632, -2.846], [0.0, 0.0, -2.178], [7.864, 2.724, -2.178], [6.291, 5.448, -2.178], [4.718, 2.724, -2.178], [0.0, 0.0, -0.286], [7.864, 2.724, -0.286], [6.291, 5.448, -0.286], [4.718, 2.724, -0.286], [4.718, 0.908, 0.286], [6.291, 3.632, 0.286], [1.573, 0.908, 0.286], [3.145, 3.632, 0.286], [4.718, 0.908, 2.252], [6.291, 3.632, 2.252], [1.573, 0.908, 2.252], [3.145, 3.632, 2.252], [0.0, 0.0, 2.919], [7.864, 2.724, 2.919], [6.291, 5.448, 2.919], [4.718, 2.724, 2.919], [0.001, 0.0, 4.813], [7.864, 2.725, 4.813], [6.292, 5.448, 4.813], [4.719, 2.725, 4.813], [4.718, 0.908, 5.387], [6.291, 3.632, 5.389], [1.573, 0.908, 5.388], [3.146, 3.632, 5.388], [4.72, 0.91, 7.35], [3.147, 3.634, 7.35], [1.572, 0.908, 7.35], [6.29, 3.632, 7.351], [3.146, 0.002, 8.012], [1.573, 2.725, 8.012], [9.435, 5.449, 8.015], [4.717, 2.725, 8.015], [3.158, 0.008, 9.904], [1.585, 2.732, 9.904], [9.427, 5.443, 9.91], [4.709, 2.72, 9.91], [6.29, 3.633, 10.46], [1.572, 0.909, 10.459], [3.146, 3.633, 10.493], [4.718, 0.91, 10.492], [3.146, 3.634, 12.529], [4.719, 0.91, 12.529], [6.318, 3.65, 12.685], [1.6, 0.926, 12.685], [4.672, 2.701, 15.132], [9.39, 5.425, 15.132], [6.274, 5.444, 15.198], [7.847, 2.72, 15.198], [3.036, 1.754, 17.78], [7.754, 4.478, 17.78], [6.18, 1.758, 17.755], [4.607, 4.482, 17.755], [1.392, 0.805, 20.371], [6.11, 3.529, 20.372], [4.543, 0.814, 20.354], [2.971, 3.538, 20.354]]}, "structure_relaxed_in_r2scan": {"lattice_angstrom": [[6.291, 0.0, 0.0], [3.145, 5.448, 0.0], [1.421, 2.624, 36.227]], "species": ["In", "In", "Mg", "Mg", "In", "In", "Mg", "Mg", "Ga", "N", "N", "Ga", "Ga", "Ga", "N", "N", "Al", "Al", "Al", "Al", "N", "N", "N", "N", "Ga", "Ga", "Ga", "Ga", "N", "N", "N", "N", "Al", "Al", "Al", "Al", "N", "N", "N", "N", "Ga", "Ga", "Ga", "Ga", "N", "N", "N", "N", "Al", "Al", "Al", "Al", "N", "N", "N", "N", "Ga", "Ga", "Ga", "Ga", "N", "N", "N", "N", "Al", "Al", "Al", "Al", "N", "N", "N", "N", "Mg", "Mg", "In", "In", "In", "In", "Mg", "Mg", "In", "In", "Mg", "Mg", "In", "In", "Mg", "Mg"], "cartesian_positions_angstrom": [[2.999, -0.063, -13.138], [1.426, 2.661, -13.138], [-0.092, -0.049, -13.119], [4.626, 2.675, -13.119], [8.029, 4.531, -10.472], [3.311, 1.808, -10.472], [6.38, 1.814, -10.517], [4.808, 4.538, -10.518], [3.134, 3.631, -7.949], [7.855, 2.714, -7.281], [6.282, 5.438, -7.281], [4.706, 0.907, -7.949], [6.294, 3.628, -8.013], [1.576, 0.904, -8.013], [3.143, 5.453, -7.28], [4.716, 2.729, -7.28], [-0.001, 0.001, -5.376], [7.857, 2.719, -5.382], [6.285, 5.443, -5.382], [4.717, 2.725, -5.376], [4.714, 0.907, -4.817], [6.289, 3.63, -4.812], [1.571, 0.906, -4.812], [3.141, 3.631, -4.817], [4.718, 0.908, -2.846], [6.291, 3.632, -2.846], [1.573, 0.908, -2.846], [3.145, 3.632, -2.846], [0.0, 0.0, -2.178], [7.864, 2.724, -2.178], [6.291, 5.448, -2.178], [4.718, 2.724, -2.178], [0.0, 0.0, -0.286], [7.864, 2.724, -0.286], [6.291, 5.448, -0.286], [4.718, 2.724, -0.286], [4.718, 0.908, 0.286], [6.291, 3.632, 0.286], [1.573, 0.908, 0.286], [3.145, 3.632, 0.286], [4.718, 0.908, 2.252], [6.291, 3.632, 2.252], [1.573, 0.908, 2.252], [3.145, 3.632, 2.252], [0.0, 0.0, 2.919], [7.864, 2.724, 2.919], [6.291, 5.448, 2.919], [4.718, 2.724, 2.919], [-0.001, 0.0, 4.814], [7.862, 2.724, 4.814], [6.29, 5.448, 4.814], [4.717, 2.724, 4.814], [4.717, 0.908, 5.382], [6.289, 3.632, 5.382], [1.571, 0.908, 5.383], [3.144, 3.632, 5.382], [4.717, 0.909, 7.346], [3.144, 3.633, 7.346], [1.569, 0.908, 7.347], [6.287, 3.632, 7.347], [3.144, 0.001, 8.0], [1.571, 2.725, 8.0], [9.433, 5.448, 8.003], [4.715, 2.724, 8.003], [3.154, 0.008, 9.895], [1.581, 2.732, 9.895], [9.421, 5.442, 9.903], [4.703, 2.718, 9.903], [6.287, 3.632, 10.44], [1.568, 0.908, 10.44], [3.141, 3.632, 10.481], [4.714, 0.908, 10.481], [3.145, 3.636, 12.515], [4.718, 0.912, 12.515], [6.317, 3.651, 12.65], [1.598, 0.927, 12.651], [4.646, 2.69, 15.142], [9.364, 5.414, 15.142], [6.245, 5.43, 15.214], [7.818, 2.706, 15.214], [3.037, 1.763, 17.833], [7.755, 4.487, 17.833], [6.185, 1.765, 17.82], [4.613, 4.489, 17.82], [1.421, 0.826, 20.48], [6.139, 3.55, 20.48], [4.567, 0.829, 20.445], [2.994, 3.553, 20.445]]}}], "notes_on_the_results": {"notes": ["the search could add or remove atoms at the chemical potentials given, as if from a reservoir, and the interface energy includes what that gained; had the two crystals been their only source, with pure elements left over or the alloy's proportions shifted, the same cells would give 1.08 J/m², or less if those elements reacted in turn"]}, "run_times": ["structure search with the learned potential PET-MAD, 2 runs (88 atoms): 434 to 485 s each on 16 vCPUs (AMD EPYC, Intel Xeon).", "r²SCAN relaxation in our DFT code, 2 runs (88 atoms): 146 to 211 s each on 16 vCPUs (AMD EPYC, Intel Xeon).", "r²SCAN single point in our DFT code (88 atoms): 208 s on 16 vCPUs (AMD EPYC).", "r²SCAN single point in our DFT code (88 atoms): 82 s on 16 vCPUs (AMD EPYC)."]}